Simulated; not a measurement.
{"formula": "BaCa10Mg2", "space_group": "Fmmm", "property": "electric field gradients and quadrupole couplings", "method": {"name": "r²SCAN", "program": "dft", "known_error": "In our tests on 74 crystals, 83 quadrupole couplings of various elements lay typically 10% from the measured ones, and within 25% four times in five, though small ones can be far off."}, "notes": ["The gradients are for atoms at rest. Vzz is the tensor's principal value of largest size. A coupling is the size of eQVzz/h, for the isotope's tabulated quadrupole moment Q (Stone, IAEA, INDC(NDS)-0833, 2021). A site's number counts its element's sites in the structure's order."], "caution": "Some of these results are doubtful; see the notes after them.", "structure": {"cell": {"a": 7.056, "b": 17.497, "c": 17.942}, "sites": [["Ba", "4a", 0, 0, 0], ["Ca", "8e", 0.25, 0.25, 0], ["Ca", "16m", 0, 0.1037, 0.3857], ["Ca", "16m", 0, 0.1687, 0.182], ["Mg", "8d", 0.25, 0, 0.25]], "relaxed_in": "r²SCAN", "starting_structure": "a calculated one from the Alexandria database"}, "values": {"sites": {"Ba": {"Vzz_1e21_V_per_m2": -2.12, "asymmetry": 0.51, "isotope": "137Ba", "quadrupole_coupling_size_MHz": 12.1, "highest_NQR_line_MHz": 6.29}, "Ca1": {"Vzz_1e21_V_per_m2": 0.83, "asymmetry": 0.26, "isotope": "43Ca", "quadrupole_coupling_size_MHz": 0.823, "highest_NQR_line_MHz": 0.175}, "Ca2": {"Vzz_1e21_V_per_m2": -1.5, "asymmetry": 0.42, "isotope": "43Ca", "quadrupole_coupling_size_MHz": 1.48, "highest_NQR_line_MHz": 0.31}, "Ca3": {"Vzz_1e21_V_per_m2": 1.64, "asymmetry": 0.02, "isotope": "43Ca", "quadrupole_coupling_size_MHz": 1.62, "highest_NQR_line_MHz": 0.347}, "Mg": {"Vzz_1e21_V_per_m2": 0.59, "asymmetry": 0.4, "Vzz_axis": "at 85° to its shortest bond (to Ca)", "isotope": "25Mg", "quadrupole_coupling_size_MHz": 2.83, "highest_NQR_line_MHz": 0.823}}}, "ground_state": {"method": "r²SCAN", "program": "dft", "energy_above_hull_meV_per_atom": 65, "magnetic_order": "none"}, "notes_on_the_results": {"notes": ["At Ba, Ca1, Ca2 and Ca3, a coarser mesh of k-points may change the gradient by up to a quarter, or by 0.04 × 10²¹ V/m² where it is small."]}, "run_times": {"this_property": ["r²SCAN single point with electric field gradients, 2 runs (13 atoms): 13 s (160 k-points) and 21 s (375 k-points) on 16 vCPUs (AMD EPYC)."]}}